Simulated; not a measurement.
{"formula": "C3H12NNaO8P2", "space_group": "P-1", "property": "point defect", "of": {"defect": "Cl on O's site", "site": ["O", "2i", 0.3603, 0.2997, 0.9727]}, "method": {"name": "HSE06 supercell at one k-point, with the atoms held where r²SCAN+rVV10 left them after a search in PBEsol, and corrected for its size", "program": "VASP 6.6.1, with our DFT code for the band gap and the permittivities, and pydefect 0.10.1 for the correction"}, "notes": ["Charges from +1 to −1 were calculated, in a supercell of 108 atoms whose images lie 9.7 Å apart. There, at one mean-value k-point, away from Γ, VASP relaxed twelve defect structures with PBEsol, and then, with r²SCAN+rVV10, the best at each charge that the defect held. A relaxation stops, often at its first step in the second functional, once it is predicted to gain under 4 meV more in the first or 8 meV in the second, and that gain is counted. One that runs out of steps may have up to 50 meV left. The size correction (after Kumagai and Oba) uses a static permittivity of 4.3 to 5.6 by axis. Of three sites it is on the one that is lowest at a charge of +1, by 0.78 and 1.06 eV in PBEsol. Its other charges were started only there, and on another site its levels may differ. Of the eight sites that O has, only three were calculated.", "The remaining notes are on the crystal's structure and ground state.", "The gap in r²SCAN+rVV10 is typically 20 to 30% too narrow, by our tests."], "caution": "Some of these results are doubtful; see the notes after them.", "values": {"host_band_gap_eV": 6.67, "stable_charges": [1, -1], "transition_levels": [{"charges": "+1/-1", "above_valence_band_eV": 3.39, "below_conduction_band_eV": 3.29}]}, "structure": {"cell": {"a": 5.827, "b": 9.062, "c": 9.229, "alpha": 85.86, "beta": 77.03, "gamma": 87.71}, "sites": [["Na", "2i", 0.2012, 0.3996, 0.3808], ["C", "2i", 0.1155, 0.0143, 0.8091], ["C", "2i", 0.1696, 0.9446, 0.6597], ["C", "2i", 0.3363, 0.8088, 0.6459], ["P", "2i", 0.2363, 0.6614, 0.7929], ["P", "2i", 0.3518, 0.744, 0.457], ["O", "2i", 0.0177, 0.3701, 0.1955], ["O", "2i", 0.1587, 0.6387, 0.4594], ["O", "2i", 0.261, 0.7279, 0.942], ["O", "2i", 0.3567, 0.8772, 0.3472], ["O", "2i", 0.3603, 0.2997, 0.9727], ["O", "2i", 0.3962, 0.3389, 0.5783], ["O", "2i", 0.4133, 0.5331, 0.7595], ["O", "2i", 0.4305, 0.1597, 0.3411], ["N", "2i", 0.0133, 0.1656, 0.7876], ["H", "2i", -0.0154, 0.9519, 0.8908], ["H", "2i", 0.0045, 0.9144, 0.6333], ["H", "2i", 0.0432, 0.785, 0.113], ["H", "2i", 0.1352, 0.2316, 0.7167], ["H", "2i", 0.1321, 0.8414, 0.2604], ["H", "2i", 0.2483, 0.0284, 0.5735], ["H", "2i", 0.2291, 0.3285, 0.0559], ["H", "2i", 0.2725, 0.0255, 0.8525], ["H", "2i", 0.3809, 0.3856, 0.9002], ["H", "2i", 0.4251, 0.7161, 0.9705], ["H", "2i", 0.3958, 0.4235, 0.6462], ["H", "2i", 0.4124, 0.0509, 0.3424]], "relaxed_in": "r²SCAN+rVV10", "starting_structure": "a measured one from the Crystallography Open Database"}, "ground_state": {"method": "r²SCAN+rVV10", "program": "our DFT code", "energy_above_hull_meV_per_atom": 109, "magnetic_order": "none"}, "notes_on_the_results": {"notes": ["VASP then ran HSE06 on four of the defect's structures and on the perfect cell, with the atoms held. Those are the states that were stable in r²SCAN or might become so, and the hybrid hasn't tested any other charge. The valence-band top is the perfect cell's highest level, moved by r²SCAN's step from its k-point to the true top, and the gap of 6.7 eV is HSE06's by our DFT code.", "As the Fermi level rises through the gap, the defect's charge goes from +1 to −1. (+1/−1) lies 3.39 eV above the valence-band top and 3.29 eV below the conduction-band bottom. It takes more than one electron at once (negative U), and there the charge 0 lies 2.27 eV higher.", "Counting from the valence-band top, the study from r²SCAN+rVV10's energies, in the same gap, has (+1/−1) at 3.21 eV.", "At a charge of +1, it has 3 H at 1.85 to 1.92 Å, where O had 3 H at 0.98 to 1.46 Å, and lies 0.4 Å off the site, and 2 H atoms have moved 0.7 to 0.8 Å away from the defect's site. At a charge of −1, it has 1 H at 1.81 Å, where O had 3 H at 0.98 to 1.46 Å (of which 2 H are now 3.11 to 3.14 Å away), and lies 2.2 Å off the site, and 3 H atoms have moved 0.8 Å off their sites.", "At a charge of −1, HSE06 leaves a force of 0.8 eV/Å, net of any in the perfect cell, on an atom, so that state might gain up to some tenths of an eV by relaxing.", "At a charge of −1 it has moved so far that it is really an interstitial beside a vacancy. Only the nearest neighbours are listed, so longer bonds may be left out.", "HSE06 often makes so wide a gap too narrow, by a few tenths of an eV or, in the widest, by over 2 eV, so levels may lie further from one edge or both than is given, and one just inside the true gap may be missed."], "on_the_method": {"known_error": "Twenty donors' levels were 0.13 eV from measured ones on average, but the eight deeper than 0.1 eV were 0.3 off and the worst 1.2."}}, "run_times": {"this_property": ["Our DFT code, r²SCAN single point, 2 runs (54 atoms): 8 s (24 k-points) and 18 s (84 k-points) on 16 vCPUs (AMD EPYC).", "Our DFT code, r²SCAN single point with band energies, 2 runs (54 atoms, 24 k-points): 17 s (bands at 29 k-points) and 20 s (bands at 85 k-points) on 16 vCPUs (AMD EPYC).", "Our DFT code, HSE06 single point (54 atoms, 12 k-points): 1.9 min on 16 vCPUs (AMD EPYC).", "Our DFT code, r²SCAN single point with band energies (54 atoms, 40 k-points, bands at 4 k-points): 12 s on 16 vCPUs (AMD EPYC).", "Our DFT code, r²SCAN DFPT Γ-point phonons, permittivity and Born charges with their ground state (54 atoms, 24 k-points, further k-points of its own for the field's response): 2.5 min on 16 vCPUs (AMD EPYC).", "pydefect, finite-size charge corrections, 36 runs: 2 to 5 s each on 4 vCPUs, summing to 1.8 min.", "Its runs, timed or not, include those on the perfect crystal, and the semilocal search for the defect's structures."]}}